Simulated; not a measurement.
{"formula": "Fe3Al2Si4", "space_group": "Cmcm", "property": "a structure, formation energy and energy above competing phases from up to four learned potentials", "method": {"name": "a look by learned potentials, starting from the crystal as relaxed in r²SCAN", "program": "UPET 0.3.1; MACE 0.3.16; ASE 3.30", "run_in": "the learned potential PET-OMATPES", "as_run": ["Learned potentials relaxed the crystal again, with its symmetry kept, so the structure and all values here come from their relaxations and not from DFT's. They give no moments and no gap. This is PET-OMATPES's structure."], "in_general": "Up to four learned potentials, and not DFT, relax the crystal, its elements and its likeliest competing phases: PET-MAD 1.6 and PET-OMATPES, which learned r²SCAN, and PET-OMat and MACE-MPA-0, which learned PBE. The first that suits it gives the values. None has dispersion or tells magnetic orders apart. For nine in ten dense, nonmagnetic crystals, volume was within 1% of r²SCAN's, and energy above competing phases within 25 meV per atom. ASE relaxes each structure, and our own scripts compare their energies. A gas is taken as a solid, with a fixed correction to r²SCAN's gas in the potentials that learned that functional.", "caveats": ["In our tests against r²SCAN, PET-OMATPES's formation energies were typically 0.1 eV too high for each Fe (with a scatter of 0.15)."]}, "notes": ["potential | learned from | space group | volume (Å³ per atom) | formation energy (eV per atom) | height above the lowest mixture (meV per atom)", "In our tests against r²SCAN, PET-OMATPES's formation energies were typically 0.1 eV too high for each Fe (with a scatter of 0.15).", "Fixed settings of the potentials' relaxations of a crystal and its competing phases, unless a run says otherwise: BFGS moves the atoms and the cell together, in steps of up to 0.15 Å, until the forces are under 0.003 eV/Å or ten energies in a row lie within 0.04 meV per atom. It stops after 300 steps, or fewer in a cell of over 20 atoms, and has then settled only if its energy moved by under 2 meV per atom in the last fifth of those steps."], "caution": "Some of these results are doubtful; see the notes after them.", "values": {"volume_in_a_learned_potential_at_its_own_relaxed_structure_in_Å³_per_atom": 12.17, "formation_energy_in_a_learned_potential_at_its_own_relaxed_structures_in_eV_per_atom": -0.244, "energy_above_competing_phases_in_a_learned_potential_at_its_own_relaxed_structures_in_meV_per_atom": 24}, "structure": {"cell": {"a": 3.626, "b": 12.121, "c": 9.977}, "sites": [["Fe", "4c", 0, 0.1471, 0.25], ["Fe", "8f", 0, 0.35, 0.1258], ["Al", "8f", 0, 0.4425, 0.6097], ["Si", "4c", 0, 0.7585, 0.25], ["Si", "4c", 0, 0.9539, 0.25], ["Si", "8f", 0, 0.1809, 0.0134]], "relaxed_in": "r²SCAN", "starting_structure": "a measured one from the Crystallography Open Database"}, "notes_on_the_results": {"notes": ["Learned potentials relaxed the crystal again, with its symmetry kept, so the structure and all values here come from their relaxations and not from DFT's. They give no moments and no gap. This is PET-OMATPES's structure.", "Relaxed Fe₃Al₂Si₄: space group Cmcm, 18 atoms in the primitive cell, 12.17 Å³ per atom, 5.06 g/cm³", "{\"group\": \"Cmcm\", \"cell\": {\"a\": 3.62, \"b\": 12.133, \"c\": 9.973}, \"sites\": [[\"Fe\", \"4c\", 0, 0.1477, 0.25], [\"Fe\", \"8f\", 0, 0.3503, 0.1255], [\"Al\", \"8f\", 0, 0.4425, 0.6097], [\"Si\", \"4c\", 0, 0.7594, 0.25], [\"Si\", \"4c\", 0, 0.9542, 0.25], [\"Si\", \"8f\", 0, 0.1813, 0.0142]]}", "Neighbours: Fe1 has 5 Si (2 at 2.26, 1 at 2.35 and 2 at 2.39 Å), 4 Al at 2.54 Å and 2 Fe at 2.75 Å. Fe2 has 7 Si at 2.32 to 2.53 Å, 2 Fe at 2.48 and 2.75 Å and 2 Al at 2.52 and 2.60 Å. Al has 4 Fe (1 at 2.52, 2 at 2.54 and 1 at 2.60 Å), 5 Si (2 at 2.54, 2 at 2.61 and 1 at 2.82 Å) and 2 Al at 2.60 and 2.80 Å. Si1 has 6 Fe (2 at 2.26 and 4 at 2.46 Å), 3 Si (1 at 2.36 and 2 at 2.73 Å) and 2 Al at 2.82 Å. Si2 has 5 Fe (1 at 2.35 and 4 at 2.53 Å), 1 Si at 2.36 Å and 4 Al at 2.61 Å. Si3 has 4 Fe (2 at 2.32, 1 at 2.33 and 1 at 2.39 Å), 3 Si (2 at 2.48 and 1 at 2.73 Å) and 2 Al at 2.54 Å.", "PET-OMATPES | r²SCAN | Cmcm | 12.17 | −0.244 | 24", "PET-OMat | PBE | Cmcm | 12.50 | −0.424 | 6", "MACE-MPA-0 | PBE | Cmcm | 12.24 | −0.420 | 9", "Each potential's energies are on its own scale. It relaxed the elements too, and the listed phases that were likeliest to compete: 16 compounds of other formulas. In PET-OMATPES the energy above these competing phases is 24 meV per atom, which is the height above the mixture.", "PET-MAD is left out, since it learned from calculations without spin. Given the above, the following numbers count as no result, and can be far off. PET-MAD gave a volume of 12.14 Å³ per atom, a formation energy of −0.602 eV per atom and a height of 25 meV per atom above the lowest mixture.", "In PET-OMATPES, the lowest mixture is 56% FeSi₂ (from the Materials Project, space group Cmce) and 44% Fe₂Al₃Si (from the Materials Project, space group Fd-3m), by atoms. In PET-OMat, it is 45% FeSi₂ (from the Materials Project, space group Cmce), 39% Fe₃Al₂Si₃ (from the Materials Project, space group P-1) and 16% Fe₄Al₁₃ (from the Materials Project, space group C2/m), by atoms. In MACE-MPA-0, it is 51% Fe₃Al₂Si₃ (from the Materials Project, space group P-1), 25% Fe₂Al₃Si₃ (from the Materials Project, space group P2_1/c) and 24% FeSi₂ (from the Materials Project, space group Cmce), by atoms. In PET-MAD, it is 42% Fe₃Al₂Si₃ (from the Materials Project, space group P-1), 41% FeSi₂ (from the Materials Project, space group Cmce) and 17% Fe₃Al₉Si (structure by analogy, space group P6_3/mmc), by atoms.", "Relaxing the crystal took 14 steps in PET-OMATPES (from PET-OMat's result), 13 steps in PET-OMat and 17 steps in MACE-MPA-0."]}, "run_times": {"this_calculation": ["The learned potentials MACE-MPA-0, PET-MAD, PET-OMat and PET-OMATPES, relaxation in each, 22 runs: from 16 s (1 atom) to 73 s (51 atoms) on 4 vCPUs, summing to 14 min."]}}